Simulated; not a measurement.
{"series": "Core levels after adsorption of the compounds MF4 on hydroxylated anatase TiO₂(001), with 4.7 terminal OH per nm²", "what_changes": "the central atom M", "about": "These values are gathered from the members' own records, and the series may have further members that aren't given here. A pair of members is compared in the methods that have both. The methods disagree on it if two put it in opposite orders, each by more than any stated margin, and it's otherwise too close to tell if one is within that margin. Signs are counted likewise. A percentage is null where the mean size is within the margin. Agreement between methods doesn't show that they're right.", "quantities": [{"quantity": "shift of the named atom's line from the free molecule's, in eV", "methods_and_checks": ["Plane-wave PAW DFT in VASP 6.6.1, as the difference of total energies with and without a core hole, corrected on a surface for the hole's periodic images. Each functional takes the same structure, which r²SCAN+rVV10 in our DFT code relaxed, mostly from a learned potential's proposal. Each element's binding energies are tied to one measured line, so the functionals' agreement on their size shows little, and it's their changes between members that test them. The runs have a frozen core, and on our test molecules r²SCAN's 2p shifts of Al, Si, P and S were on average 6 to 7% larger than all-electron PySCF's, by up to 0.6 eV, and some metals' were off by as large a share or more. A small shift whose initial- and final-state parts nearly cancel can be off by a larger one. A member with unlike atoms of an element gives the sort that its note names. Unless the quantity names an element, that atom can be of another element from one member to the next, as the one that binds comes first. Outside metals each face has its own zero, its vacuum level, so a change of binding energy between faces includes that of their potentials, and spectra wouldn't show it as it stands. Members can differ in their site and coverage, and their own records have the known errors."], "members": [{"member": "SiF4", "note": "2p3/2 of Si in SiF4, bonded to 4 F, and to O of the surface; counted from free SiF4's Si bonded to 4 F; its sort is unchecked against measurements", "r²SCAN": -2.51, "HSE06": -2.46, "PBEsol": -2.62}, {"member": "HfF4", "note": "4f7/2 of Hf in HfF4, bonded to 4 F, and to 3 O of the surface; counted from free HfF4's Hf bonded to 4 F; its sort is unchecked against measurements", "r²SCAN": -2.39, "HSE06": -2.37, "PBEsol": -2.52}], "agreement": {"margin": 0.1, "all methods": {"on_each_member's_sign": {"agree": 2, "disagree": 0}, "on_each_pair's_order": {"agree": 0, "disagree": 0, "too_close_to_tell": 1}}, "HSE06 against r²SCAN": {"on_each_member's_sign": {"agree": 2, "disagree": 0}, "on_each_pair's_order": {"agree": 0, "disagree": 0, "too_close_to_tell": 1}, "mean_difference": 0.035, "mean_absolute_difference_as_percent_of_the_mean_size": 1.4, "mean_absolute_difference_in_changes_between_members_as_percent_of_their_mean_size": 25.0}, "PBEsol against r²SCAN": {"on_each_member's_sign": {"agree": 2, "disagree": 0}, "on_each_pair's_order": {"agree": 0, "disagree": 0, "too_close_to_tell": 1}, "mean_difference": -0.12, "mean_absolute_difference_as_percent_of_the_mean_size": 4.9, "mean_absolute_difference_in_changes_between_members_as_percent_of_their_mean_size": 16.7}}}, {"quantity": "F 1s binding energy from the clean face's vacuum level, in eV", "methods_and_checks": ["Plane-wave PAW DFT in VASP 6.6.1, as the difference of total energies with and without a core hole, corrected on a surface for the hole's periodic images. Each functional takes the same structure, which r²SCAN+rVV10 in our DFT code relaxed, mostly from a learned potential's proposal. Each element's binding energies are tied to one measured line, so the functionals' agreement on their size shows little, and it's their changes between members that test them. The runs have a frozen core, and on our test molecules r²SCAN's 2p shifts of Al, Si, P and S were on average 6 to 7% larger than all-electron PySCF's, by up to 0.6 eV, and some metals' were off by as large a share or more. A small shift whose initial- and final-state parts nearly cancel can be off by a larger one. A member with unlike atoms of an element gives the sort that its note names. Unless the quantity names an element, that atom can be of another element from one member to the next, as the one that binds comes first. Outside metals each face has its own zero, its vacuum level, so a change of binding energy between faces includes that of their potentials, and spectra wouldn't show it as it stands. Members can differ in their site and coverage, and their own records have the known errors."], "members": [{"member": "SiF4", "note": "1s of F in SiF4, bonded to Si, and to Ti of the surface; its sort is unchecked against measurements", "r²SCAN": 691.68, "HSE06": 691.72, "PBEsol": 691.55}, {"member": "HfF4", "note": "1s of F in HfF4, bonded to Hf, and to Ti of the surface; its sort is unchecked against measurements", "r²SCAN": 690.4, "HSE06": 690.43, "PBEsol": 690.31}], "agreement": {"margin": 0.1, "all methods": {"on_each_member's_sign": {"agree": 2, "disagree": 0}, "on_each_pair's_order": {"agree": 1, "disagree": 0}}, "HSE06 against r²SCAN": {"on_each_member's_sign": {"agree": 2, "disagree": 0}, "on_each_pair's_order": {"agree": 1, "disagree": 0}, "mean_difference": 0.035, "mean_absolute_difference_as_percent_of_the_mean_size": 0.0, "mean_absolute_difference_in_changes_between_members_as_percent_of_their_mean_size": 0.8}, "PBEsol against r²SCAN": {"on_each_member's_sign": {"agree": 2, "disagree": 0}, "on_each_pair's_order": {"agree": 1, "disagree": 0}, "mean_difference": -0.11, "mean_absolute_difference_as_percent_of_the_mean_size": 0.0, "mean_absolute_difference_in_changes_between_members_as_percent_of_their_mean_size": 3.1}}}, {"quantity": "shift from the substrate's own line, of a surface atom that the species has changed, in eV", "methods_and_checks": ["Plane-wave PAW DFT in VASP 6.6.1, as the difference of total energies with and without a core hole, corrected on a surface for the hole's periodic images. Each functional takes the same structure, which r²SCAN+rVV10 in our DFT code relaxed, mostly from a learned potential's proposal. Each element's binding energies are tied to one measured line, so the functionals' agreement on their size shows little, and it's their changes between members that test them. The runs have a frozen core, and on our test molecules r²SCAN's 2p shifts of Al, Si, P and S were on average 6 to 7% larger than all-electron PySCF's, by up to 0.6 eV, and some metals' were off by as large a share or more. A small shift whose initial- and final-state parts nearly cancel can be off by a larger one. A member with unlike atoms of an element gives the sort that its note names. Unless the quantity names an element, that atom can be of another element from one member to the next, as the one that binds comes first. Outside metals each face has its own zero, its vacuum level, so a change of binding energy between faces includes that of their potentials, and spectra wouldn't show it as it stands. Members can differ in their site and coverage, and their own records have the known errors."], "members": [{"member": "SiF4", "note": "2p3/2 of surface Ti bonded to 5 O, and to F of the species; its sort is unchecked against measurements", "r²SCAN": 0.11, "HSE06": 0.07, "PBEsol": 0.11}, {"member": "HfF4", "note": "2p3/2 of surface Ti bonded to 5 O, and to F of the species; its sort is unchecked against measurements", "r²SCAN": 0.04, "HSE06": 0.02, "PBEsol": 0.02}], "agreement": {"margin": 0.1, "all methods": {"on_each_member's_sign": {"agree": 0, "disagree": 0, "too_close_to_tell": 2}, "on_each_pair's_order": {"agree": 0, "disagree": 0, "too_close_to_tell": 1}}, "HSE06 against r²SCAN": {"on_each_member's_sign": {"agree": 0, "disagree": 0, "too_close_to_tell": 2}, "on_each_pair's_order": {"agree": 0, "disagree": 0, "too_close_to_tell": 1}, "mean_difference": -0.03, "mean_absolute_difference_as_percent_of_the_mean_size": null, "mean_absolute_difference_in_changes_between_members_as_percent_of_their_mean_size": null}, "PBEsol against r²SCAN": {"on_each_member's_sign": {"agree": 1, "disagree": 0, "too_close_to_tell": 1}, "on_each_pair's_order": {"agree": 0, "disagree": 0, "too_close_to_tell": 1}, "mean_difference": -0.01, "mean_absolute_difference_as_percent_of_the_mean_size": null, "mean_absolute_difference_in_changes_between_members_as_percent_of_their_mean_size": null}}}]}